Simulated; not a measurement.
{"formula": "Mn3Sn", "space_group": "Fm-3m", "property": "plasma frequency and Fermi velocity", "method": {"name": "r²SCAN", "program": "The DFT code and BoltzTraP2 26.3.1", "known_error": "In our tests on 28 metals, its plasma frequencies missed the measured ones by 13% in the median and were mostly too high, most of all in the magnets Fe and FeSn, at 1.7 and 2.6 times the measured."}, "notes": ["BoltzTraP2 interpolated the bands from 120 irreducible k-points. The sums over the Fermi surface are at 300 K, without spin–orbit coupling. The plasma frequency is Drude's, unscreened. All electrons are taken to have one mean free path λ, which isn't calculated. Correlations that make electrons heavier are left out.", "These are the figures of the magnetic order that is given, and can change much with that order.", "The remaining notes are on the crystal's structure and ground state.", "r²SCAN can give a metal moments that are too large, or that the real one lacks, and can choose the wrong order.", "r²SCAN's large moments on Mn made several metals' volumes over 5% too large in our tests."], "structure": {"cell": {"a": 6.394}, "sites": [["Mn", "4a", 0, 0, 0], ["Mn", "8c", 0.25, 0.25, 0.25], ["Sn", "4b", 0.5, 0.5, 0.5]], "relaxed_in": "r²SCAN", "starting_structure": "a calculated one from the Alexandria database"}, "values": {"plasma_frequency_eV": 3.24, "rms_fermi_velocity_1e5_m_per_s": 2.8, "resistivity_times_mean_free_path_1e-16_ohm_m2": 17.7, "spin_polarisation_of_current_percent": 53}, "ground_state": {"method": "r²SCAN", "program": "dft", "energy_above_hull_meV_per_atom": 39, "magnetic_order": "ferrimagnetic"}, "notes_on_the_results": {"notes": ["The mean plasma frequency is 2.83 eV for the majority spin and 1.58 eV for the minority spin, which add in squares. In these sums the two spins have 0.16 and 0.67 states per eV and atom, with root-mean-square velocities of 5.51 and 1.52 × 10⁵ m/s. With one relaxation time, the current's spin polarisation is 53%, in favour of the majority spin.", "The remaining notes are on the crystal's structure and ground state.", "The crystal lies 39 meV per atom above another structure of this formula, one built by analogy with a form of Ni₃Sn, in space group Pm-3m.", "Another structure of this formula, a measured one (COD 1522909) in space group P6_3/mmc, lies 22 meV per atom below the crystal."]}, "run_times": {"this_property": ["r²SCAN single point with band energies, 2 runs (4 atoms, 15×15×15 k-mesh, spin-polarised): 16 s (bands at 47 k-points) and 17 s (bands at 120 k-points) on 4 vCPUs (AMD EPYC).", "r²SCAN single point with band energies (4 atoms, 15×15×15 k-mesh, bands at 320 k-points, spin-polarised): 13 s on 16 vCPUs (AMD EPYC).", "BoltzTraP2, band interpolation and Boltzmann transport, 2 runs (4 atoms, 7 bands): 8 s (47 irreducible k-points) and 9 s (120 irreducible k-points) on 4 vCPUs (AMD EPYC).", "Together these used 6.8 vCPU-minutes."]}}